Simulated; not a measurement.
{"formula": "ZnF2", "space_group": "Pbcn", "property": "band gap", "method": {"name": "HSE06, without phonons or spin–orbit coupling, but for the values that name the coupling", "program": "dft"}, "notes": ["HSE06's band edges were sought on its k-mesh, at points where the ground state's bands lie at or near their edges, and where its own levels pointed to a narrower gap. So a place that symmetry doesn't fix is usually taken from those bands, and is only rough.", "Coordinates of k are in the reciprocal axes of the conventional cell."], "values": {"band_gap_eV": 6.27, "gap_type": "indirect, but nearly direct", "valence_top_at": "near k = (0, 0.07, 0)", "conduction_bottom_at": "Γ", "least_direct_gap_eV": 6.28, "least_direct_gap_at": "Γ", "band_gap_with_spin_orbit_eV": 6.26}, "measured": ["Measured on ZnF2 (P42/mnm): band gap 7.0 eV."], "structure": {"cell": {"a": 4.675, "b": 5.659, "c": 5.138}, "sites": [["Zn", "4c", 0, 0.162, 0.25], ["F", "8d", 0.2315, 0.1121, 0.5804]], "relaxed_in": "r²SCAN", "starting_structure": "a calculated one from the Materials Project"}, "ground_state": {"method": "r²SCAN", "program": "dft", "energy_above_hull_meV_per_atom": 0, "band_gap_eV": 4.43, "magnetic_order": "none"}, "notes_on_the_results": {"notes": ["At their nearest, the two edges' k-points lie 0.07 Å⁻¹ apart.", "The gap with spin–orbit coupling is HSE06's, less the 0.01 eV that the coupling takes from the gap in r²SCAN on this structure."], "on_the_method": {"known_error": "In our tests on 19 halides to which it gave over 6 eV, HSE06 was 2 eV narrower than the measured gap on average."}}, "run_times": {"this_property": ["HSE06 single point with band energies (12 atoms, 36 k-points, bands at 3 k-points): 10 s on 16 vCPUs (AMD EPYC).", "r²SCAN+SOC single point with band energies (12 atoms, 72 k-points, with a search for the band edges over many further k-points): 9 s on 16 vCPUs (AMD EPYC).", "Together these used 5.1 vCPU-minutes.", "Of these, the runs added for a study of the band edges with spin–orbit coupling (methods run: r²SCAN+SOC) used 2.4 vCPU-minutes.", "A calculation may also rest on runs that weren't added for it."]}}